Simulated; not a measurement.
{"material": "amorphous Y₀.₆Hf₀.₄O₁.₇ on Ge", "family": "amorphous insulators on silicon, germanium and other cubic channels", "design": {"channel": "Ge", "host": "Y", "guest": "Hf", "share": 0.4, "nitrogen": 0}, "what": "one periodic stack of amorphous Y₀.₆Hf₀.₄O₁.₇ and Ge(001), with two interfaces", "formula": "Hf17Y26Ge88O89", "method": "A stack is periodic, with two abrupt interfaces on Ge(001), and has no native oxide, interlayer, hydrogen or fixed charge. The insulator has just enough extra anions to take the electrons of the faces' cut bonds. The insulator was melted and quenched between the faces by the learned potential PET-MAD, with every mass set to 25 u, under restraints that keep the channel whole, its back bonds free of anions, the anions apart and the film unpolarised. Then r²SCAN relaxed it for up to about eight steps at one k-point, with the channel's inner planes held, and lined up the two sides by the potentials at their atoms. The insulator's edges are medians over 6 cells of the glass alone, which PET-MAD quenched and r²SCAN relaxed. They are from PBE0 with 1/ε∞ of exact exchange, in one snapshot of PET-MAD's zero-point and 300 K vibrations. The channel's edges are HSE06's at r²SCAN's lattice, with the valence edge raised as spin–orbit coupling raises r²SCAN's. The code is our DFT code, but for the channel's lattice and spin–orbit shift and the glass's ε∞, which are VASP's.", "check_against_measurements": {"summary": "This method failed its check, against internal photoemission from one group on 12 channels and photoemission from seven groups on silicon. Between channels, a change in the insulator's conduction edge over the channel's valence edge was 0.68 eV off (root mean square), where 0.5 was allowed and predicting no change gives 0.70. A change of insulator was 0.69 eV off for electrons, against 0.64, and 0.87 for holes, against 0.92. Without silica, both were about twice as far off as predicting no change. Against internal photoemission, the conduction edges of insulators other than silica lay 0.5 eV too low on silicon, on average, and 0.5 eV too high on germanium. Barriers for holes were 0.7 eV too high on average, and Al₂O₃'s and HfO₂'s on silicon 0.9 to 2.3 eV too high. Nine of the alloy channels weren't compared, SiGe among them. The channel's gap, which the barrier for electrons subtracts, is unchecked, as are the density, the permittivity and the bonds.", "properties": {}}, "caveats": ["The potential feels no long-range field, and it sets where the ions near the interface end up, and so the interface's dipole. Melting eight pairs again in r²SCAN moved their mean barriers by up to 0.7 eV, and the standard errors leave that out.", "A stack has a gap if r²SCAN gives it over 0.3 eV at its one k-point. The others are averaged in, and the mean is unsound if they are the majority.", "By our own rule, a cell is partly crystallised if its cations' strongest Bragg peak is over half a perfect crystal's. Glassy ones have 0.15 to 0.4 of it, and some lie between.", "The hybrid's gaps of these glasses can miss those of real films by about 2 eV either way. Silica's is 9.9 eV against a measured 8.9 (Afanas'ev and Stesmans, 2000)."], "this_stack": {"electron_barrier_ev": 3.253, "hole_barrier_ev": 2.127, "r2scan_gap_at_one_k_point_ev": 0.083}, "mean_of_all_stacks": {"electron_barrier_ev": 2.687, "hole_barrier_ev": 2.691, "percent_with_a_gap": 90.0}, "partly_crystallised": false, "strongest_bragg_peak_of_the_cations": 0.35, "mean_atom_of_the_channel_faces": {"bonds_to_insulator_anions": 1.938, "bonds_to_insulator_cations": 0.0, "bonds_along_the_face": 0.0, "share_with_under_four_bonds": 0.062}, "largest_force_left_ev_angstrom": 0.06, "quench_ps": 13.8, "structure_from_learned_potential": {"lattice_angstrom": [[11.361, 0.0, 0.0], [0.0, 11.361, 0.0], [0.0, 0.0, 31.379]], "sites_fractional": [["Ge", 0.0133, 0.0207, 0.4495], ["Ge", 0.2217, 0.2236, 0.4594], ["Ge", 0.9623, 0.4485, 0.4598], ["Ge", 0.2455, 0.7852, 0.4646], ["Ge", 0.5597, 0.036, 0.4584], ["Ge", 0.7567, 0.253, 0.4388], ["Ge", 0.5258, 0.5143, 0.4627], ["Ge", 0.7424, 0.7125, 0.447], ["Ge", 0.1212, 0.3688, 0.412], ["Ge", 0.3836, 0.1252, 0.4164], ["Ge", 0.1316, 0.8806, 0.4076], ["Ge", 0.3701, 0.6322, 0.42], ["Ge", 0.6159, 0.3839, 0.4064], ["Ge", 0.8844, 0.125, 0.3999], ["Ge", 0.6331, 0.8752, 0.41], ["Ge", 0.8831, 0.6009, 0.4063], ["Ge", 0.0072, 0.2554, 0.3601], ["Ge", 0.2589, 0.005, 0.3644], ["Ge", 0.0017, 0.7485, 0.3646], ["Ge", 0.2513, 0.503, 0.3683], ["Ge", 0.4941, 0.2499, 0.3644], ["Ge", 0.7516, 0.9965, 0.3613], ["Ge", 0.4957, 0.7499, 0.367], ["Ge", 0.748, 0.4968, 0.3603], ["Ge", 0.125, 0.125, 0.3168], ["Ge", 0.375, 0.375, 0.3168], ["Ge", 0.125, 0.625, 0.3168], ["Ge", 0.375, 0.875, 0.3168], ["Ge", 0.625, 0.125, 0.3168], ["Ge", 0.875, 0.375, 0.3168], ["Ge", 0.625, 0.625, 0.3168], ["Ge", 0.875, 0.875, 0.3168], ["Ge", 0.0, 0.0, 0.2715], ["Ge", 0.25, 0.25, 0.2715], ["Ge", 0.0, 0.5, 0.2715], ["Ge", 0.25, 0.75, 0.2715], ["Ge", 0.5, 0.0, 0.2715], ["Ge", 0.75, 0.25, 0.2715], ["Ge", 0.5, 0.5, 0.2715], ["Ge", 0.75, 0.75, 0.2715], ["Ge", 0.125, 0.375, 0.2263], ["Ge", 0.375, 0.125, 0.2263], ["Ge", 0.125, 0.875, 0.2263], ["Ge", 0.375, 0.625, 0.2263], ["Ge", 0.625, 0.375, 0.2263], ["Ge", 0.875, 0.125, 0.2263], ["Ge", 0.625, 0.875, 0.2263], ["Ge", 0.875, 0.625, 0.2263], ["Ge", 0.0, 0.25, 0.181], ["Ge", 0.25, 0.0, 0.181], ["Ge", 0.0, 0.75, 0.181], ["Ge", 0.25, 0.5, 0.181], ["Ge", 0.5, 0.25, 0.181], ["Ge", 0.75, 0.0, 0.181], ["Ge", 0.5, 0.75, 0.181], ["Ge", 0.75, 0.5, 0.181], ["Ge", 0.125, 0.125, 0.1358], ["Ge", 0.375, 0.375, 0.1358], ["Ge", 0.125, 0.625, 0.1358], ["Ge", 0.375, 0.875, 0.1358], ["Ge", 0.625, 0.125, 0.1358], ["Ge", 0.875, 0.375, 0.1358], ["Ge", 0.625, 0.625, 0.1358], ["Ge", 0.875, 0.875, 0.1358], ["Ge", 0.0046, 0.9961, 0.0898], ["Ge", 0.2581, 0.2447, 0.088], ["Ge", 0.0021, 0.4991, 0.0898], ["Ge", 0.2498, 0.7518, 0.0921], ["Ge", 0.4993, 0.0032, 0.0904], ["Ge", 0.7504, 0.2491, 0.0907], ["Ge", 0.5092, 0.4931, 0.0891], ["Ge", 0.7544, 0.7457, 0.0885], ["Ge", 0.1342, 0.377, 0.0461], ["Ge", 0.3766, 0.1141, 0.0389], ["Ge", 0.1451, 0.8873, 0.0443], ["Ge", 0.3804, 0.6269, 0.0512], ["Ge", 0.6372, 0.3712, 0.0409], ["Ge", 0.8739, 0.1202, 0.0479], ["Ge", 0.6313, 0.8825, 0.0483], ["Ge", 0.8774, 0.6169, 0.0412], ["Ge", 0.991, 0.2588, 0.0073], ["Ge", 0.2709, 0.9823, 0.9836], ["Ge", 0.0312, 0.7362, 0.006], ["Ge", 0.2544, 0.5172, 0.0031], ["Ge", 0.536, 0.22, 0.9958], ["Ge", 0.7457, 0.0064, 0.9984], ["Ge", 0.4926, 0.7659, 0.0084], ["Ge", 0.7844, 0.4677, 0.9904], ["O", 0.3998, 0.3131, 0.5969], ["Hf", 0.1903, 0.9191, 0.8574], ["Y", 0.3491, 0.1416, 0.6351], ["O", 0.6352, 0.7153, 0.7502], ["O", 0.0732, 0.9436, 0.7997], ["O", 0.829, 0.0105, 0.6251], ["O", 0.917, 0.1549, 0.5546], ["Y", 0.6431, 0.1683, 0.8955], ["O", 0.7529, 0.7178, 0.625], ["O", 0.6008, 0.4698, 0.7454], ["O", 0.6704, 0.9514, 0.7047], ["O", 0.1399, 0.399, 0.7973], ["O", 0.9256, 0.4006, 0.8393], ["O", 0.4941, 0.8142, 0.8376], ["O", 0.4326, 0.5785, 0.7927], ["O", 0.8187, 0.2135, 0.6784], ["Y", 0.1463, 0.6688, 0.9164], ["Y", 0.3149, 0.2449, 0.8402], ["O", 0.7033, 0.5316, 0.8207], ["Hf", 0.7999, 0.5095, 0.8764], ["O", 0.0516, 0.18, 0.8306], ["Y", 0.7782, 0.0425, 0.5311], ["Y", 0.1027, 0.2033, 0.5613], ["O", 0.3905, 0.9849, 0.7713], ["O", 0.6393, 0.62, 0.4781], ["O", 0.8321, 0.7341, 0.4916], ["O", 0.3347, 0.814, 0.589], ["Hf", 0.726, 0.5229, 0.6435], ["O", 0.4607, 0.6369, 0.8884], ["Hf", 0.4362, 0.9033, 0.548], ["O", 0.683, 0.1427, 0.4716], ["O", 0.9261, 0.6692, 0.5678], ["O", 0.0312, 0.8925, 0.5762], ["O", 0.6298, 0.548, 0.5881], ["Y", 0.5617, 0.3715, 0.8122], ["Hf", 0.6947, 0.7724, 0.6891], ["O", 0.6516, 0.12, 0.9755], ["O", 0.2459, 0.2781, 0.5109], ["Y", 0.4685, 0.9454, 0.7099], ["O", 0.8037, 0.8686, 0.5587], ["O", 0.156, 0.4048, 0.584], ["O", 0.552, 0.8439, 0.6522], ["Y", 0.988, 0.6603, 0.6941], ["O", 0.9913, 0.5393, 0.8991], ["O", 0.006, 0.2681, 0.6219], ["O", 0.1435, 0.6275, 0.9893], ["Hf", 0.7623, 0.5374, 0.7596], ["O", 0.552, 0.7788, 0.5576], ["O", 0.2868, 0.9685, 0.6794], ["Y", 0.5077, 0.3153, 0.7077], ["O", 0.8915, 0.3547, 0.978], ["O", 0.4204, 0.3902, 0.8613], ["O", 0.9167, 0.5096, 0.6478], ["O", 0.517, 0.1789, 0.8403], ["Y", 0.4915, 0.4652, 0.917], ["O", 0.1097, 0.1202, 0.4785], ["Hf", 0.2325, 0.369, 0.7384], ["O", 0.3834, 0.7621, 0.7242], ["O", 0.5719, 0.9857, 0.5108], ["Y", 0.6899, 0.7792, 0.8149], ["O", 0.8392, 0.1227, 0.8762], ["Y", 0.7306, 0.1139, 0.735], ["Y", 0.267, 0.4438, 0.6446], ["Hf", 0.4779, 0.613, 0.7317], ["O", 0.1635, 0.3131, 0.8872], ["O", 0.4629, 0.0285, 0.5917], ["O", 0.7882, 0.604, 0.7007], ["Y", 0.8877, 0.8377, 0.9033], ["O", 0.7956, 0.3781, 0.5955], ["O", 0.8661, 0.675, 0.7828], ["Y", 0.0217, 0.182, 0.9032], ["O", 0.5624, 0.9883, 0.8891], ["O", 0.6812, 0.1639, 0.5835], ["O", 0.4916, 0.4417, 0.5107], ["O", 0.6124, 0.2397, 0.7578], ["Hf", 0.844, 0.198, 0.6136], ["O", 0.219, 0.5776, 0.86], ["Hf", 0.9827, 0.2965, 0.7873], ["O", 0.8622, 0.8795, 0.8284], ["Y", 0.6258, 0.0187, 0.6315], ["O", 0.5594, 0.7074, 0.9639], ["O", 0.3195, 0.4997, 0.9539], ["O", 0.0069, 0.7742, 0.9525], ["Y", 0.9709, 0.3455, 0.6852], ["O", 0.8462, 0.3433, 0.4721], ["O", 0.2501, 0.799, 0.8127], ["Hf", 0.4959, 0.0018, 0.8244], ["O", 0.6735, 0.3677, 0.8761], ["Hf", 0.9287, 0.0475, 0.827], ["O", 0.306, 0.0472, 0.8534], ["O", 0.8795, 0.4066, 0.749], ["Hf", 0.0971, 0.4497, 0.8587], ["O", 0.0079, 0.4767, 0.5107], ["O", 0.5156, 0.1248, 0.676], ["O", 0.8658, 0.819, 0.6851], ["Hf", 0.9763, 0.7994, 0.5268], ["O", 0.0505, 0.7641, 0.8634], ["O", 0.7773, 0.691, 0.8776], ["Y", 0.2333, 0.8721, 0.7477], ["O", 0.0847, 0.263, 0.735], ["O", 0.3509, 0.5561, 0.5999], ["O", 0.6176, 0.3827, 0.653], ["Hf", 0.8951, 0.8416, 0.6196], ["Hf", 0.3639, 0.673, 0.8373], ["O", 0.5763, 0.6209, 0.6732], ["O", 0.9303, 0.9562, 0.4906], ["Y", 0.7209, 0.6918, 0.5509], ["Y", 0.5963, 0.3463, 0.5841], ["O", 0.1292, 0.4747, 0.6949], ["O", 0.5138, 0.2777, 0.9449], ["O", 0.0588, 0.172, 0.9695], ["O", 0.6475, 0.9716, 0.7958], ["O", 0.2019, 0.0816, 0.5967], ["Y", 0.3217, 0.4287, 0.5477], ["O", 0.8016, 0.9337, 0.9551], ["O", 0.3419, 0.8785, 0.4926], ["O", 0.7317, 0.5048, 0.9402], ["O", 0.8761, 0.1483, 0.7786], ["O", 0.3707, 0.4843, 0.7082], ["Y", 0.9717, 0.4758, 0.5803], ["Y", 0.4813, 0.8219, 0.9124], ["Y", 0.4809, 0.6878, 0.6142], ["O", 0.3007, 0.2803, 0.6844], ["O", 0.127, 0.7477, 0.4986], ["O", 0.0407, 0.9942, 0.8849], ["O", 0.3657, 0.3077, 0.7744], ["O", 0.3959, 0.8722, 0.9807], ["Y", 0.1904, 0.8955, 0.6205], ["Hf", 0.0009, 0.7756, 0.8025], ["O", 0.2785, 0.8106, 0.8984], ["O", 0.0872, 0.7415, 0.7476], ["O", 0.0571, 0.7727, 0.6458]]}, "structure_after_r2scan": {"lattice_angstrom": [[11.361, 0.0, 0.0], [0.0, 11.361, 0.0], [0.0, 0.0, 31.379]], "sites_fractional": [["Ge", 0.0005, 0.0189, 0.449], ["Ge", 0.2114, 0.222, 0.4594], ["Ge", 0.9585, 0.4504, 0.4596], ["Ge", 0.2337, 0.7889, 0.4636], ["Ge", 0.5556, 0.0379, 0.4582], ["Ge", 0.7502, 0.2545, 0.4388], ["Ge", 0.5105, 0.5165, 0.4599], ["Ge", 0.7324, 0.71, 0.4456], ["Ge", 0.1172, 0.369, 0.4109], ["Ge", 0.3777, 0.1256, 0.4165], ["Ge", 0.1218, 0.8822, 0.4064], ["Ge", 0.3612, 0.6357, 0.4182], ["Ge", 0.6091, 0.3839, 0.4059], ["Ge", 0.8767, 0.126, 0.3994], ["Ge", 0.6275, 0.8761, 0.4096], ["Ge", 0.8781, 0.6022, 0.4058], ["Ge", 0.0043, 0.2533, 0.3602], ["Ge", 0.2553, 0.0034, 0.3643], ["Ge", 0.9985, 0.7464, 0.3639], ["Ge", 0.2489, 0.5022, 0.3674], ["Ge", 0.4913, 0.2476, 0.3639], ["Ge", 0.7481, 0.9944, 0.361], ["Ge", 0.4925, 0.7496, 0.3665], ["Ge", 0.7455, 0.4942, 0.3605], ["Ge", 0.125, 0.125, 0.3168], ["Ge", 0.375, 0.375, 0.3168], ["Ge", 0.125, 0.625, 0.3168], ["Ge", 0.375, 0.875, 0.3168], ["Ge", 0.625, 0.125, 0.3168], ["Ge", 0.875, 0.375, 0.3168], ["Ge", 0.625, 0.625, 0.3168], ["Ge", 0.875, 0.875, 0.3168], ["Ge", 0.0, 0.0, 0.2715], ["Ge", 0.25, 0.25, 0.2715], ["Ge", 0.0, 0.5, 0.2715], ["Ge", 0.25, 0.75, 0.2715], ["Ge", 0.5, 0.0, 0.2715], ["Ge", 0.75, 0.25, 0.2715], ["Ge", 0.5, 0.5, 0.2715], ["Ge", 0.75, 0.75, 0.2715], ["Ge", 0.125, 0.375, 0.2263], ["Ge", 0.375, 0.125, 0.2263], ["Ge", 0.125, 0.875, 0.2263], ["Ge", 0.375, 0.625, 0.2263], ["Ge", 0.625, 0.375, 0.2263], ["Ge", 0.875, 0.125, 0.2263], ["Ge", 0.625, 0.875, 0.2263], ["Ge", 0.875, 0.625, 0.2263], ["Ge", 0.0, 0.25, 0.181], ["Ge", 0.25, 0.0, 0.181], ["Ge", 0.0, 0.75, 0.181], ["Ge", 0.25, 0.5, 0.181], ["Ge", 0.5, 0.25, 0.181], ["Ge", 0.75, 0.0, 0.181], ["Ge", 0.5, 0.75, 0.181], ["Ge", 0.75, 0.5, 0.181], ["Ge", 0.125, 0.125, 0.1358], ["Ge", 0.375, 0.375, 0.1358], ["Ge", 0.125, 0.625, 0.1358], ["Ge", 0.375, 0.875, 0.1358], ["Ge", 0.625, 0.125, 0.1358], ["Ge", 0.875, 0.375, 0.1358], ["Ge", 0.625, 0.625, 0.1358], ["Ge", 0.875, 0.875, 0.1358], ["Ge", 0.001, 0.9989, 0.09], ["Ge", 0.2543, 0.2486, 0.0884], ["Ge", 0.9999, 0.5007, 0.09], ["Ge", 0.2487, 0.7525, 0.0921], ["Ge", 0.4986, 0.0032, 0.0906], ["Ge", 0.7481, 0.2505, 0.0906], ["Ge", 0.5058, 0.4964, 0.0893], ["Ge", 0.7521, 0.7468, 0.0887], ["Ge", 0.129, 0.3792, 0.0451], ["Ge", 0.3746, 0.1199, 0.0406], ["Ge", 0.1381, 0.8869, 0.0447], ["Ge", 0.3773, 0.6294, 0.0495], ["Ge", 0.6333, 0.3743, 0.0405], ["Ge", 0.8701, 0.1221, 0.0466], ["Ge", 0.6277, 0.882, 0.0471], ["Ge", 0.8738, 0.6174, 0.0408], ["Ge", 0.9879, 0.2589, 0.006], ["Ge", 0.2668, 0.9859, 0.9889], ["Ge", 0.0233, 0.7391, 0.0058], ["Ge", 0.2449, 0.5231, 0.0028], ["Ge", 0.5275, 0.2277, 0.9961], ["Ge", 0.7355, 0.013, 0.9977], ["Ge", 0.4879, 0.7687, 0.0063], ["Ge", 0.7819, 0.4669, 0.9897], ["O", 0.3762, 0.3184, 0.5964], ["Hf", 0.1652, 0.928, 0.8562], ["Y", 0.3254, 0.1445, 0.637], ["O", 0.6083, 0.7289, 0.7479], ["O", 0.0474, 0.9525, 0.7984], ["O", 0.8025, 0.0123, 0.6159], ["O", 0.9005, 0.1625, 0.553], ["Y", 0.6182, 0.1781, 0.8939], ["O", 0.7313, 0.7205, 0.6225], ["O", 0.5765, 0.4803, 0.7435], ["O", 0.6513, 0.9597, 0.7019], ["O", 0.1126, 0.4127, 0.7954], ["O", 0.8997, 0.4107, 0.8382], ["O", 0.4703, 0.8226, 0.836], ["O", 0.4102, 0.5854, 0.7916], ["O", 0.797, 0.2121, 0.6758], ["Y", 0.1254, 0.6788, 0.9149], ["Y", 0.288, 0.2535, 0.8395], ["O", 0.6795, 0.5404, 0.819], ["Hf", 0.7774, 0.5192, 0.8753], ["O", 0.0284, 0.1908, 0.8297], ["Y", 0.765, 0.0402, 0.5352], ["Y", 0.0846, 0.2104, 0.5621], ["O", 0.3625, 0.9947, 0.7701], ["O", 0.6246, 0.6208, 0.4748], ["O", 0.8225, 0.7225, 0.49], ["O", 0.3157, 0.8194, 0.587], ["Hf", 0.7027, 0.5297, 0.643], ["O", 0.4329, 0.6447, 0.8874], ["Hf", 0.4195, 0.9093, 0.5478], ["O", 0.6769, 0.1432, 0.471], ["O", 0.9104, 0.6658, 0.5666], ["O", 0.0147, 0.8916, 0.5744], ["O", 0.6064, 0.551, 0.587], ["Y", 0.5331, 0.3845, 0.8112], ["Hf", 0.6721, 0.7803, 0.6871], ["O", 0.6389, 0.1253, 0.976], ["O", 0.2302, 0.2782, 0.5104], ["Y", 0.4493, 0.9488, 0.7113], ["O", 0.7929, 0.8604, 0.5545], ["O", 0.1376, 0.4078, 0.5834], ["O", 0.5303, 0.8511, 0.6507], ["Y", 0.9661, 0.6649, 0.6937], ["O", 0.9681, 0.5528, 0.8971], ["O", 0.9824, 0.2805, 0.6202], ["O", 0.1363, 0.6338, 0.9872], ["Hf", 0.7382, 0.5455, 0.7585], ["O", 0.5352, 0.7841, 0.5559], ["O", 0.2679, 0.9742, 0.6782], ["Y", 0.4824, 0.3231, 0.7079], ["O", 0.8864, 0.3523, 0.9761], ["O", 0.3928, 0.3979, 0.8608], ["O", 0.8918, 0.5134, 0.6473], ["O", 0.4901, 0.1883, 0.839], ["Y", 0.4724, 0.4707, 0.9151], ["O", 0.0998, 0.1178, 0.4758], ["Hf", 0.2071, 0.3796, 0.7378], ["O", 0.3584, 0.7703, 0.7237], ["O", 0.5595, 0.9894, 0.5106], ["Y", 0.6645, 0.7893, 0.8132], ["O", 0.8132, 0.1387, 0.8748], ["Y", 0.7028, 0.12, 0.7365], ["Y", 0.2469, 0.4486, 0.6437], ["Hf", 0.4541, 0.6215, 0.7305], ["O", 0.1361, 0.3255, 0.886], ["O", 0.4425, 0.0347, 0.5911], ["O", 0.7646, 0.6135, 0.6995], ["Y", 0.8675, 0.8417, 0.9027], ["O", 0.7728, 0.3827, 0.5939], ["O", 0.8392, 0.6866, 0.7806], ["Y", 0.9946, 0.1955, 0.9028], ["O", 0.5384, 0.9972, 0.8871], ["O", 0.6589, 0.1719, 0.5822], ["O", 0.4674, 0.4477, 0.507], ["O", 0.5892, 0.2516, 0.7577], ["Hf", 0.8214, 0.2073, 0.6117], ["O", 0.1951, 0.5878, 0.8582], ["Hf", 0.9573, 0.3052, 0.7866], ["O", 0.8355, 0.8903, 0.8277], ["Y", 0.6033, 0.0284, 0.6322], ["O", 0.5473, 0.7153, 0.9599], ["O", 0.3092, 0.496, 0.9545], ["O", 0.9894, 0.7802, 0.953], ["Y", 0.9462, 0.3502, 0.6849], ["O", 0.8407, 0.3472, 0.4702], ["O", 0.2268, 0.8091, 0.8117], ["Hf", 0.4677, 0.012, 0.8235], ["O", 0.6425, 0.3832, 0.876], ["Hf", 0.9055, 0.0575, 0.8272], ["O", 0.2816, 0.0555, 0.8514], ["O", 0.855, 0.4153, 0.7472], ["Hf", 0.0722, 0.4616, 0.857], ["O", 0.0056, 0.4749, 0.5103], ["O", 0.4924, 0.1321, 0.6767], ["O", 0.8435, 0.8271, 0.6816], ["Hf", 0.9621, 0.7954, 0.5258], ["O", 0.0277, 0.7757, 0.8623], ["O", 0.7541, 0.6995, 0.8757], ["Y", 0.2078, 0.8826, 0.7465], ["O", 0.0602, 0.2716, 0.7345], ["O", 0.3309, 0.5611, 0.5982], ["O", 0.5946, 0.389, 0.6528], ["Hf", 0.8755, 0.842, 0.6173], ["Hf", 0.3401, 0.6818, 0.8356], ["O", 0.553, 0.6281, 0.6716], ["O", 0.9165, 0.9533, 0.4892], ["Y", 0.7019, 0.69, 0.5495], ["Y", 0.5714, 0.3505, 0.5851], ["O", 0.1042, 0.4818, 0.6931], ["O", 0.5004, 0.2832, 0.9451], ["O", 0.0518, 0.173, 0.967], ["O", 0.616, 0.9827, 0.7913], ["O", 0.178, 0.0857, 0.5978], ["Y", 0.3006, 0.4342, 0.547], ["O", 0.7856, 0.9452, 0.9526], ["O", 0.3284, 0.8842, 0.4909], ["O", 0.7277, 0.5085, 0.9404], ["O", 0.8522, 0.157, 0.7779], ["O", 0.3456, 0.4935, 0.7071], ["Y", 0.9518, 0.4755, 0.5809], ["Y", 0.4587, 0.8289, 0.9107], ["Y", 0.461, 0.6932, 0.6126], ["O", 0.2768, 0.2872, 0.684], ["O", 0.114, 0.7471, 0.4959], ["O", 0.0144, 0.0061, 0.8832], ["O", 0.3411, 0.3193, 0.7737], ["O", 0.3864, 0.8763, 0.9815], ["Y", 0.1709, 0.8985, 0.62], ["Hf", 0.9741, 0.7856, 0.8014], ["O", 0.2544, 0.8231, 0.8979], ["O", 0.0608, 0.7512, 0.7468], ["O", 0.0367, 0.7755, 0.6447]]}, "definitions": "The barrier for holes is the channel's valence edge less the insulator's, and that for electrons is the insulator's conduction edge less the channel's. By our own rule, the glass's valence edge passes over one filled level for every 20 anions, which in oxides usually puts it 0.2 to 0.7 eV under the highest, and with nitrogen can put it further. Its conduction edge passes over up to as many empty levels that are spread over fewer than ten atoms.", "run_times": ["r²SCAN and HSE06 on the channel's crystal in our DFT code (8 atoms): 44 s on 16 vCPUs (Intel Xeon).", "melt, quench and vibrations of the glass with PET-MAD, 6 runs (100 atoms): 817 to 2,435 s each on 4 vCPUs (AMD EPYC, Intel Xeon).", "r²SCAN relaxation of the glass in our DFT code, 6 runs (100 atoms): 162 to 617 s each on 16 vCPUs (AMD EPYC, Intel Xeon).", "levels of the glass in our DFT code, once with HSE06 and twice with dielectric-dependent PBE0, 6 runs (100 atoms): 438 to 1,400 s each on 16 vCPUs (AMD EPYC, Intel Xeon).", "melt and quench of the insulator on the channel with PET-MAD, 10 runs (220 atoms): 492 to 1,293 s each on 16 vCPUs (AMD EPYC, Intel Xeon).", "r²SCAN relaxation of the stack in our DFT code, 10 runs (220 atoms): 246 to 796 s each on 16 vCPUs (AMD EPYC, Intel Xeon)."]}